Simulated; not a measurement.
{"formula": "Bi2CuIrO6", "space_group": "P-1", "property": "orbital make-up of the electronic states", "method": {"name": "r²SCAN+U (U = 3 eV on Cu), with Löwdin's projections of the states", "program": "our DFT code", "known_error": "In our tests on eleven compounds of Cr to Ni, VASP's U, which acts on other orbitals than our DFT code's, gave the d states 1 to 9 points more of the valence edge, in one made the lowest empty state another band's, and moved the d states' centre up by up to 0.4 eV and the anion's p down by up to 0.6 in the five where those were compared, while another choice of orbitals often changes a share by 10 to 60% of itself."}, "notes": ["Our DFT code projects the states on free atoms' orbitals, made orthogonal by Löwdin's method, and our own script averages over energy, so counts and shares are approximate.", "A shell's centre is the mean energy of the middle 80% of its filled states, over all its element's atoms, and its marks are the means around their 10% and 90% points. Its count includes its share of the bonds, so a formally empty shell has one too.", "What a shell has below the lowest energy that is counted, as in the 2s bands of N, O and F, is left out, so its count can be short.", "Energies are from the Fermi level, and states are counted down to −12 eV, or −17 for Bi 6s. A shell may have gaps between its marks, so its centre is a mean and needn't be a level. Weight in a distant band can pull a mark far out, and the centre too.", "The U lowers the filled states of the shell that it acts on and raises the empty ones, so these figures depend on its size.", "Densities of states are of both spins, and are converged to about 5%, except beside narrow peaks and in dips. Those at the Fermi level are averaged over about 0.1 eV, so beside a steep edge they take in its tail.", "The rest of the states lies in shells that aren't named, such as most elements' outer s, or in no orbital, as between the atoms. Most metals' empty p shells aren't projected on, so their neighbours' counts and shares take in part of that weight.", "These states are calculated without spin–orbit coupling, which would split Bi 6p and Ir 5d.", "The remaining notes are on the crystal's structure and ground state.", "The magnetic orders were compared without spin–orbit coupling, which is strong on Ir, and can change which is lowest.", "r²SCAN+U can choose the wrong magnetic order, or give one to a crystal that really has none.", "With a U, an order of the d orbitals can distort a crystal far more than it really does."], "caution": "The crystal's structure or ground state is in some doubt; see the notes after the results.", "structure": {"cell": {"a": 5.552, "b": 6.038, "c": 7.561, "alpha": 89.93, "beta": 88.2, "gamma": 84.14}, "sites": [["Bi", "2i", 0.009, 0.4299, 0.7634], ["Bi", "2i", 0.482, 0.074, 0.266], ["Cu", "1a", 0, 0, 0], ["Cu", "1h", 0.5, 0.5, 0.5], ["Ir", "1b", 0, 0, 0.5], ["Ir", "1e", 0.5, 0.5, 0], ["O", "2i", 0.1108, 0.0412, 0.7474], ["O", "2i", 0.1634, 0.267, 0.4334], ["O", "2i", 0.2016, 0.3399, 0.0246], ["O", "2i", 0.2925, 0.7736, 0.0686], ["O", "2i", 0.3426, 0.8328, 0.4726], ["O", "2i", 0.3913, 0.5513, 0.748]], "relaxed_in": "r²SCAN+U (U = 3 eV on Cu)", "starting_structure": "a calculated one from the Alexandria database"}, "values": {"filled_shells": {"Bi 6s": {"electrons_per_atom": 1.8, "centre_eV": -9.41, "lower_mark_eV": -11.3, "upper_mark_eV": -2.4}, "Bi 6p": {"electrons_per_atom": 1.3, "centre_eV": -4.94, "lower_mark_eV": -7.1, "upper_mark_eV": -1.3}, "Cu 3d": {"electrons_per_atom": 9.4, "centre_eV": -3.96, "lower_mark_eV": -6.0, "upper_mark_eV": -2.3}, "Ir 5d": {"electrons_per_atom": 6.7, "centre_eV": -3.55, "lower_mark_eV": -7.1, "upper_mark_eV": -0.4}, "O 2p": {"electrons_per_atom": 5.0, "centre_eV": -4.27, "lower_mark_eV": -7.1, "upper_mark_eV": -1.7}}, "states_at_the_fermi_level_per_eV_per_atom": 0.15, "mean_states_per_eV_per_atom_in_ranges_from_the_fermi_level": {"−1.5 to 0 eV": 0.34, "−0.3 to 0 eV": 0.27, "0 to 0.3 eV": 0.23, "0 to 1.5 eV": 0.13}, "shares_at_the_fermi_level_percent": {"Ir 5d": 48, "O 2p": 39, "Cu 3d": 4, "Bi 6p": 4, "Bi 6s": 2, "the rest": 3}, "states_at_the_fermi_level_per_eV_per_atom_of_its_element": {"Bi 6s": 0.016, "Bi 6p": 0.029, "Cu 3d": 0.063, "Ir 5d": 0.71, "O 2p": 0.096}}, "ground_state": {"method": "r²SCAN+U", "program": "our DFT code", "energy_above_hull_meV_per_atom": 97, "magnetic_order": "ferrimagnetic"}, "notes_on_the_results": {"notes": ["Within 1.5 eV of the Fermi level the density of states, per eV and atom and averaged over about 0.1 eV, is highest (0.62) at −0.70 eV. It stays above half of that from −1.03 to −0.18 eV. Within 1.5 eV of the Fermi level it is lowest (0.000) at +1.25 eV.", "The remaining notes are on the crystal's structure and ground state.", "The crystal's relaxation began in space group P2_1/c with 20 atoms in the primitive cell, and didn't keep that symmetry.", "The electrons with a U may settle in several states, and this is the lowest that a search found in this cell.", "The crystal comes out as a metal with its U, which suits insulators: a U favours moments, and an order of charges or orbitals that would open a gap can be missed.", "Spin–orbit coupling takes the ground state's density of states at the Fermi level from 0.15 to 0.26 per eV per atom."]}, "run_times": {"this_property": ["Our DFT code, r²SCAN+U single point with density of states (40 atoms, 100 k-points, 648-point k-mesh for the density of states, spin-polarised): 14 min on 16 vCPUs (AMD EPYC)."]}}